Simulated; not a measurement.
{"formula": "SrCa3Pt", "space_group": "Cm", "property": "plasma frequency and Fermi velocity", "method": {"name": "r²SCAN", "program": "The DFT code and BoltzTraP2 26.3.1", "known_error": "In our tests on 28 metals, its plasma frequencies missed the measured ones by 13% in the median and were mostly too high, most of all in the magnets Fe and FeSn, at 1.7 and 2.6 times the measured."}, "notes": ["BoltzTraP2 interpolated the bands from 4384 irreducible k-points. The sums over the Fermi surface are at 300 K, without spin–orbit coupling. The plasma frequency is Drude's, unscreened. All electrons are taken to have one mean free path λ, which isn't calculated. Correlations that make electrons heavier are left out."], "structure": {"cell": {"a": 13.315, "b": 4.153, "c": 14.035, "beta": 114.95}, "sites": [["Sr", "2a", 0, 0, 0], ["Sr", "2a", 0.0236, 0, 0.3887], ["Ca", "2a", 0.2072, 0, 0.8627], ["Ca", "2a", 0.3287, 0, 0.1316], ["Ca", "2a", 0.359, 0, 0.4993], ["Ca", "2a", 0.4742, 0, 0.7629], ["Ca", "2a", 0.6768, 0, 0.2397], ["Ca", "2a", 0.6822, 0, 0.6364], ["Pt", "2a", 0.0241, 0, 0.6325], ["Pt", "2a", 0.6708, 0, 0.0024]], "relaxed_in": "r²SCAN", "starting_structure": "a calculated one from the Alexandria database"}, "values": {"plasma_frequency_eV": 1.96, "rms_fermi_velocity_1e5_m_per_s": 3.05, "resistivity_times_mean_free_path_1e-16_ohm_m2": 42.0, "lowest_plasma_frequency_eV": 1.78, "highest_plasma_frequency_eV": 2.13, "resistivity_times_mean_free_path_along_best_axis_1e-16_ohm_m2": 35.0, "resistivity_times_mean_free_path_along_worst_axis_1e-16_ohm_m2": 50.5}, "ground_state": {"method": "r²SCAN", "program": "dft", "energy_above_hull_meV_per_atom": 41, "magnetic_order": "none"}, "notes_on_the_results": {"notes": ["The plasma frequency is 2.13 eV at 13° from a, 1.95 along b and 1.78 at 13° from the normal to the ab plane, with a root mean square of 1.96. On their own k-mesh, these sums have 0.56 states per eV and atom at the Fermi level.", "The resistivity times λ is 35.0 × 10⁻¹⁶ Ω m² at 14° from a, 43.2 along b and 50.5 at 14° from the normal to the ab plane, with a harmonic mean of 42.0.", "The remaining notes are on the crystal's structure and ground state.", "Another structure of this formula, one from OQMD in space group Cmmm, lies 8 meV per atom below the crystal."]}, "run_times": {"this_property": ["r²SCAN single point with band energies, 11 runs (10 atoms, 144 k-points): from 19 s (bands at 69 k-points) to 4.0 min (bands at 1,462 k-points) on 16 vCPUs, summing to 17 min.", "BoltzTraP2, band interpolation and Boltzmann transport, 4 runs (10 atoms): from 3 s (7 bands, 69 irreducible k-points) to 8 s (8 bands, 1,385 irreducible k-points) on 4 vCPUs, summing to 17 s.", "BoltzTraP2, band interpolation and Boltzmann transport (10 atoms, 8 bands, 4,384 irreducible k-points): 45 s on 32 vCPUs (AMD EPYC).", "Together these used 5.0 vCPU-hours."]}}